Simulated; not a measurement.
{"material": "amorphous Ga₄₁In₃₂Zn₂₇ oxide", "nominal_atomic_percent": {"Ga": 17.34, "In": 13.53, "O": 57.72, "Zn": 11.42}, "how_its_cells_were_made": "The learned potential PET-MAD-S 1.6 cooled 6 melts of about 99 atoms (starting temperature 3200 to 3500 K) at 70 to 78 K/ps, with its pressure corrected to DFT's, to 45% of their starting temperature, and then to 300 K in a few ps. VASP, in r²SCAN+rVV10 without spin, then relaxed each glass's atoms and volume at 0 K. Springs kept the hot anions from pairing. So fast a quench leaves more disorder than a real glass has, and the composition may really crystallise or unmix.", "cell": "Number 6 of 6. One cell's values scatter about the glass's.", "atoms_in_the_cell": {"Ga": 16, "In": 14, "O": 56, "Zn": 11}, "structure": {"method": "A learned potential's quench, last relaxed in r²SCAN+rVV10 by our DFT code.", "cubic_cell_side_angstrom": 10.658, "positions_angstrom": {"Ga": [[10.57, 1.58, 3.99], [8.04, 10.38, 9.39], [7.69, 5.36, 6.11], [8.03, 7.03, 9.02], [2.59, 2.57, 5.28], [5.1, 6.71, 7.14], [4.96, 3.53, 6.98], [1.97, 3.18, 8.21], [9.48, 6.8, 3.93], [2.8, 0.66, 2.7], [7.53, 9.18, 3.24], [3.78, 4.84, 2.0], [8.12, 1.13, 1.78], [5.65, 5.62, 10.58], [7.78, 3.98, 0.82], [1.68, 8.46, 4.23]], "In": [[2.62, 7.75, 1.4], [0.96, 4.89, 3.65], [4.75, 9.29, 4.87], [10.4, 2.03, 10.14], [5.99, 6.35, 3.31], [7.42, 1.42, 6.05], [0.33, 5.12, 0.55], [2.32, 10.36, 9.93], [4.91, 0.6, 8.15], [10.31, 3.72, 6.4], [3.13, 2.64, 0.33], [5.21, 8.47, 9.65], [2.5, 5.97, 8.69], [5.52, 2.47, 3.38]], "O": [[5.92, 5.09, 6.73], [1.78, 1.41, 4.07], [5.66, 10.45, 6.36], [3.58, 4.05, 8.05], [3.63, 9.47, 8.46], [2.4, 4.38, 5.04], [9.5, 6.45, 10.28], [8.79, 0.8, 0.01], [9.84, 0.89, 5.56], [5.05, 7.16, 5.21], [6.42, 7.83, 7.81], [10.27, 5.91, 2.46], [8.82, 8.06, 2.63], [7.19, 1.59, 4.08], [2.0, 4.33, 1.89], [10.6, 8.21, 4.78], [7.09, 5.48, 1.65], [2.3, 6.86, 3.52], [9.59, 3.55, 0.71], [6.78, 7.24, 10.44], [8.18, 3.59, 6.32], [8.65, 6.19, 7.49], [4.87, 4.57, 3.5], [8.81, 8.73, 9.16], [4.54, 4.19, 0.42], [7.12, 10.28, 1.85], [7.76, 6.24, 4.52], [7.84, 9.42, 5.02], [10.37, 3.31, 4.31], [3.24, 6.74, 6.9], [10.33, 5.71, 5.32], [7.12, 4.5, 9.8], [9.78, 0.65, 2.61], [0.55, 0.4, 9.02], [3.35, 1.51, 9.21], [1.03, 8.96, 0.33], [4.58, 6.47, 9.17], [1.42, 3.35, 9.98], [1.87, 6.38, 10.61], [2.72, 9.29, 5.47], [6.18, 2.3, 7.7], [0.9, 4.81, 7.8], [4.4, 2.45, 5.55], [4.43, 0.06, 3.38], [9.61, 2.63, 8.26], [5.84, 8.43, 3.12], [3.84, 2.21, 2.22], [1.82, 0.94, 1.02], [7.0, 2.55, 1.64], [8.26, 0.15, 7.55], [3.93, 9.25, 0.54], [0.98, 7.71, 8.09], [4.42, 6.55, 1.58], [6.2, 10.34, 9.55], [1.89, 9.52, 2.74], [1.41, 2.26, 6.73]], "Zn": [[3.43, 5.99, 5.02], [10.31, 0.86, 7.44], [10.59, 6.55, 7.03], [7.81, 3.41, 8.39], [0.33, 10.17, 1.62], [2.43, 8.59, 7.2], [9.69, 9.73, 5.22], [8.38, 6.93, 1.16], [7.2, 9.23, 6.82], [10.6, 8.08, 9.71], [5.24, 9.87, 1.79]]}}, "density": {"method": "The volume that VASP's r²SCAN+rVV10 gave after the learned potential's quench.", "known_error": "It was 4% from the measured density (root mean square) in 45 oxide glasses and dense films.", "g_per_cm3": 5.95}, "thermal_conductivity": {"method": "Calculated by the harmonic theory of Allen and Feldman, in r²SCAN+rVV10 without spin, by our plane-wave PAW DFT code. That relaxed the cell's atoms again at its volume, to 0.003 eV/Å, and found its force constants by perturbation theory, at 500 eV and Γ. They were interpolated to 4×4×4 wavevectors, with the long-ranged forces of the Born charges. A mode's diffusivity sums its couplings to the others by the heat flux, and we gave that sum's delta function a Gaussian's standard deviation of 1 meV, which is four spacings of the lower half of the modes. The modes have Bose–Einstein statistics, and the structure is frozen at every temperature. Anharmonicity, the long free paths of sound waves, any electrons' heat and a film's interfaces are left out.", "known_error": "It usually reads low, and it failed its check on films. For about 55 bulk oxide glasses at room temperature, it gave a median 0.8 of the measured value, and 0.65 to 1.1 for eight in ten. About a quarter of those were measured as diffusivities, which we multiplied by our own heat capacities. For 19 oxide and nitride films the median was 0.8 too, but that range was 0.5 to 1.6, and it predicted the changes between one laboratory's films no better than assuming none. In–Zn and In–Ga–Zn oxides read 0.45 to 0.75, and no oxide of Hf or Zr could be checked. Other temperatures are nearly unchecked, and the cold values can be much lower still, as Si₃N₄'s was at 100 K.", "cautions": ["Some of these results are doubtful; see the notes after them."], "at_300_k_w_per_m_k": 0.773, "along_x_y_and_z_at_300_k_w_per_m_k": [0.799, 0.754, 0.767], "by_temperature_w_per_m_k": {"100 K": 0.453, "150 K": 0.585, "200 K": 0.672, "250 K": 0.732, "300 K": 0.773, "400 K": 0.823, "500 K": 0.851, "600 K": 0.867}, "notes_on_the_results": {"cautions": ["In this cell, the Bragg reflections are near or over our limit for a glass, so there may be some crystalline order."]}}, "dielectric_response": {"method": "Perturbation theory in r²SCAN+rVV10 by our DFT code, on a shifted 2×2×2 mesh, with the ions' part from the harmonic modes at Γ. One soft mode can dominate that part in a cell.", "known_error": "These weren't themselves checked against measurements. In 356 oxide cells both constants were a median 2% above those of a method in VASP, whose static constant erred by about 25% against measured oxides. That one was 1.6 to 1.8 times too high for five of nine films with much La or Zr, and only 0.4 to 0.6 of the four highest measured constants, those of Nb₂O₅, SrTa₂O₆, LaLuO₃ and a bismuth borate.", "electronic_dielectric_constant": 4.04, "static_dielectric_constant": 14.8, "mean_born_charges_e": {"Ga": 2.93, "In": 3.25, "O": -2.06, "Zn": 2.08}}, "run_times": ["r²SCAN+rVV10 relaxation, perturbation theory with a field and Allen–Feldman sums in our DFT code (97 atoms): 512 s on 16 vCPUs (AMD EPYC)."]}